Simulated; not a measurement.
{"formula": "C8H10ClN3O", "space_group": "P-1", "property": "relaxed structure and formation energy", "method": {"name": "r²SCAN+rVV10", "program": "dft", "known_error": "On molecular and organic crystals with hydrogen in our tests, none with a Hubbard U, it put 14 formation energies 0.1 eV per atom below their measured enthalpies, and made volumes 5% too small, on average. Its competing phases and elements may have used any of our builds. Put on one zero, their energies agreed within 0.13 meV per atom in nine of ten, but about one magnetic run in fifty ended in another state."}, "notes": ["The hull is built from a list of measured and predicted phases of these elements, in the same method. Most of those were relaxed by a learned potential and then loosely by DFT, which in a few left the potential's cell as it was.", "The formation energy leaves out zero-point energy, which matters with so much hydrogen, and in our tests those of compounds rich in N–H bonds lay 0.06 to 0.19 eV per atom below their measured enthalpies.", "The cohesive energy is relative to free atoms, and not to free molecules.", "An organic compound can lie far above the hull and still keep, since its bonds change only over high barriers.", "The groups are judged by their atoms' distances, and leave out bonds to metals.", "A label such as C1 counts that element's sites, in the structure's order.", "The formation energy is relative to graphite, H₂ molecules, O₂ molecules, N₂ molecules and Cl₂ molecules.", "Our list of phases has no other structure of this formula, so none was compared.", "In a crystal of molecules, the gap in r²SCAN+rVV10 was typically 35 to 45% narrower than by G₀W₀ in our tests."], "caution": "Some of these results are doubtful; see the notes after them.", "structure": {"cell": {"a": 7.018, "b": 8.367, "c": 8.596, "alpha": 114.5, "beta": 99.88, "gamma": 90.13}, "sites": [["C", "2i", 0.0016, 0.3319, 0.0912], ["C", "2i", 0.0212, 0.4873, 0.2425], ["C", "2i", 0.1197, 0.4783, 0.6558], ["C", "2i", 0.1244, 0.1334, 0.8154], ["C", "2i", 0.1369, 0.2855, 0.9728], ["C", "2i", 0.2784, 0.6004, 0.7017], ["C", "2i", 0.2844, 0.1549, 0.7517], ["C", "2i", 0.2926, 0.7526, 0.8515], ["H", "2i", 0.0137, 0.0249, 0.7546], ["H", "2i", 0.1082, 0.3556, 0.5399], ["H", "2i", 0.1456, 0.5805, 0.2773], ["H", "2i", 0.1803, 0.8962, 0.0647], ["H", "2i", 0.3367, 0.8958, 0.3611], ["H", "2i", 0.3339, 0.0733, 0.6346], ["H", "2i", 0.3908, 0.5783, 0.6251], ["H", "2i", 0.4115, 0.8533, 0.8972], ["H", "2i", 0.4485, 0.8151, 0.4814], ["H", "2i", 0.5046, 0.3658, 0.8565], ["O", "2i", 0.3497, 0.7873, 0.3771], ["N", "2i", 0.1558, 0.7817, 0.9501], ["N", "2i", 0.2953, 0.3931, 0.0033], ["N", "2i", 0.3811, 0.3096, 0.8673], ["Cl", "2i", 0.3159, 0.1232, 0.2916]], "relaxed_in": "r²SCAN+rVV10", "before_relaxation": {"source": "a measured one from the Crystallography Open Database", "space_group": "P-1", "cell": {"a": 6.849, "b": 8.352, "c": 9.084, "alpha": 114.69, "beta": 99.87, "gamma": 91.1}, "sites": [["C", "2i", 0.0003, 0.3313, 0.0949], ["C", "2i", 0.0342, 0.4894, 0.229], ["C", "2i", 0.0876, 0.4568, 0.6619], ["C", "2i", 0.1254, 0.1283, 0.836], ["C", "2i", 0.1387, 0.2848, 0.9817], ["C", "2i", 0.2539, 0.5651, 0.6819], ["C", "2i", 0.2895, 0.1488, 0.7742], ["C", "2i", 0.2942, 0.7287, 0.8181], ["H", "2i", 0.0258, 0.0306, 0.7905], ["H", "2i", 0.0589, 0.3436, 0.5705], ["H", "2i", 0.1491, 0.5658, 0.2467], ["H", "2i", 0.1939, 0.8832, 0.0176], ["H", "2i", 0.308, 0.877, 0.341], ["H", "2i", 0.3262, 0.0665, 0.6761], ["H", "2i", 0.3393, 0.5285, 0.6042], ["H", "2i", 0.4081, 0.8052, 0.8343], ["H", "2i", 0.425, 0.781, 0.436], ["H", "2i", 0.499, 0.35, 0.8657], ["O", "2i", 0.3192, 0.7685, 0.3498], ["N", "2i", 0.1678, 0.7802, 0.9305], ["N", "2i", 0.2992, 0.3954, 0.0079], ["N", "2i", 0.3882, 0.3078, 0.8795], ["Cl", "2i", 0.326, 0.1567, 0.3582]]}}, "values": {"formation_energy_eV_per_atom": -0.208, "energy_above_hull_meV_per_atom": 214, "cohesive_energy_eV_per_atom": 4.71, "band_gap_eV": 2.98, "gap_is_direct": false, "least_direct_gap_eV": 3.03, "density_g_per_cm3": 1.47, "volume_Å3_per_atom": 9.8, "magnetic_order": "none", "covalent_groups_of_non_metals_per_formula_unit": {"C8H8N3": 1, "H2O": 1}, "dimensions_of_bonding": 0, "is_polar": false, "nearest_neighbours_Å": {"H–O": 0.98, "H–N": 1.02, "C–H": 1.07, "C–N": 1.34, "N–N": 1.34, "H–Cl": 2.14}, "neighbours": {"C1 and C5": "1 N at 1.35 Å and 2 C at 1.39 to 1.45 Å", "C2, C3, C4 and C6": "1 H at 1.08 Å and 2 C at 1.37 to 1.41 Å (C–C–C 104 to 120°)", "C7 and C8": "1 H at 1.07 to 1.08 Å, 1 N at 1.34 to 1.35 Å and 1 C at 1.37 Å (N–C–C 107 to 120°)", "H1, H2, H3, H6, H7 and H8": "1 C at 1.07 to 1.08 Å", "H4": "1 N at 1.04 Å, facing 1 Cl at 2.14 Å (N–H···Cl 163°)", "H5 and H9": "1 O at 0.98 Å, facing 1 Cl at 2.20 to 2.22 Å (O–H···Cl 173 to 177°)", "H10": "1 N at 1.02 Å, facing 1 N at 2.21 Å (N–H···N 140°)", "O": "2 H at 0.98 Å (107° apart)", "N1": "1 H at 1.04 Å and 2 C at 1.34 and 1.35 Å (C–N–C 123°)", "N2": "1 N at 1.34 Å and 1 C at 1.35 Å (N–N–C 104°)", "N3": "1 H at 1.02 Å, 1 N at 1.34 Å and 1 C at 1.35 Å (N–N–C 113°)", "Cl": "3 H (1 at 2.14, 1 at 2.20 and 1 at 2.22 Å)"}, "lowest_mixture_of_other_formulas": [{"formula": "C", "share_of_atoms": 0.326}, {"formula": "NH4Cl", "space_group": "P-43m", "share_of_atoms": 0.261, "formation_energy_eV_per_atom": -0.706, "structure_is_from": "the Materials Project"}, {"formula": "NH4CH2O2N", "space_group": "Ibam", "share_of_atoms": 0.239, "formation_energy_eV_per_atom": -0.731, "structure_is_from": "the Materials Project"}, {"formula": "NH3", "space_group": "P2_13", "share_of_atoms": 0.174, "formation_energy_eV_per_atom": -0.365, "structure_is_from": "the Materials Project"}], "energy_above_that_mixture_meV_per_atom": 214}, "measured": ["Measured at 150 K: a = 6.849 Å, b = 8.352 Å, c = 9.084 Å, α = 114.69°, β = 99.87° and γ = 91.10° (Amarante et al., Acta Crystallographica E, 2009; COD 2222901). The relaxed volume is 2.5% smaller. In the measured cell, the relaxed fractional coordinates put the farthest atom 0.54 Å from its measured place.", "Measured: volume 10.06 Å³/atom (150 K, diffraction)."], "notes_on_the_results": {"notes": ["DFT reaches this structure both by itself and after a learned potential has taken the relaxation's first steps. No distortion of lower symmetry was looked for, except any that an order of spins or orbitals brings, so the crystal may be unstable against one.", "The crystal's relaxation moved far from the starting structure.", "The strongest bonds, judged by their lengths, form separate C₈H₈N₃ and H₂O groups and single Cl atoms, and the shortest contact between those is H–O at 2.03 Å. Between atoms other than H it is O–N at 2.93 Å.", "No moments survive from a start with parallel spins.", "The band gap is indirect, from a point near k = (0.26, −0.34, 0.02) to Γ. The least direct gap lies at a point near k = (0.03, −0.32, 0.22). Here k is in the reciprocal axes of the conventional cell."]}, "run_times": {"relaxation_and_ground_state": ["The learned potential PET-MAD, first guess at the structure, which DFT may not use (46 atoms): 40 s on 4 vCPUs (AMD EPYC).", "r²SCAN+rVV10 single point, 2 runs (46 atoms, spin-polarised): 12 s (3×3×3 k-mesh) and 13 s (36 k-points) on 16 vCPUs (AMD EPYC).", "r²SCAN+rVV10 relaxation, 5 runs (46 atoms): from 7 s (36 k-points, 2 steps) to 33 s (3×3×3 k-mesh, 16 steps) on 16 vCPUs (AMD EPYC), summing to 94 s.", "r²SCAN+rVV10 single point with band energies, 3 runs (46 atoms, 36 k-points): from 9 s (bands at 15 k-points) to 21 s (bands at 93 k-points) on 16 vCPUs (AMD EPYC), summing to 42 s.", "Together these used 46 vCPU-minutes."]}}